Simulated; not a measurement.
{"formula": "HfTa2Ru", "space_group": "Immm", "property": "relaxed structure and formation energy", "method": {"name": "r²SCAN", "program": "dft", "known_error": "On alloys and other crystals with few anions or none in our tests, it missed measured formation enthalpies by 0.05 eV per atom and volumes by 1.5% on average. Its competing phases and elements may have used any of our builds. Put on one zero, their energies agreed within 0.13 meV per atom in nine of ten, but about one magnetic run in fifty ended in another state."}, "notes": ["A learned potential took the relaxation's first steps, and DFT finished it. No distortion of lower symmetry was looked for, except any that an order of spins or orbitals brings, so the crystal may be unstable against one.", "The values with spin–orbit coupling rest on a further run, with no atom moved. All the others leave it out.", "The hull is built from a list of measured and predicted phases of these elements, in the same method. Most of those were relaxed by a learned potential and then loosely by DFT, which in a few left the potential's cell as it was.", "In our tests the cohesive energies of 22 transition metals missed by 0.4 eV per atom on average, and a compound carries its elements' errors in proportion.", "The states at the Fermi level are averaged over about 0.1 eV.", "The formation energy is relative to hcp Hf, bcc Ta and hcp Ru.", "Our list of phases has no other structure of this formula, so none was compared."], "values": {"formation_energy_eV_per_atom": -0.362, "energy_above_hull_meV_per_atom": 74, "cohesive_energy_eV_per_atom": 7.51, "band_gap_eV": 0.0, "states_at_fermi_level_per_eV_per_atom": 0.45, "unenhanced_sommerfeld_coefficient_mJ_per_K2_per_mol_of_atoms": 1.06, "density_g_per_cm3": 15.21, "volume_Å3_per_atom": 17.5, "magnetic_order": "none", "formation_energy_with_spin_orbit_eV_per_atom": -0.368, "band_gap_with_spin_orbit_eV": 0.0, "states_at_fermi_level_with_spin_orbit_per_eV_per_atom": 0.46, "dimensions_of_bonding": 3, "is_polar": false, "nearest_neighbours_Å": {"Hf–Ru": 2.77, "Ta–Ta": 2.78}, "neighbours": {"Hf": "4 Ru at 2.77 Å, 8 Ta (4 at 2.99 and 4 at 3.21 Å) and 2 Hf at 3.24 Å", "Ta": "6 Ta (4 at 2.78 and 2 at 3.24 Å), 4 Ru (2 at 2.80 and 2 at 3.38 Å) and 4 Hf (2 at 2.99 and 2 at 3.21 Å)", "Ru": "4 Hf at 2.77 Å, 8 Ta (4 at 2.80 and 4 at 3.38 Å) and 2 Ru at 3.24 Å"}, "lowest_mixture_of_other_formulas": [{"formula": "HfRu", "space_group": "Pm-3m", "share_of_atoms": 0.5, "formation_energy_eV_per_atom": -0.864, "structure_is_from": "the Materials Project"}, {"formula": "Ta", "space_group": "P-42_1m", "share_of_atoms": 0.5, "formation_energy_eV_per_atom": -0.01, "lies_below_the_elements_reference": true, "structure_is_from": "the Materials Project"}], "energy_above_that_mixture_meV_per_atom": 74}, "structure": {"cell": {"a": 3.235, "b": 4.509, "c": 9.599}, "sites": [["Hf", "2a", 0, 0, 0], ["Ta", "4j", 0.5, 0, 0.2619], ["Ru", "2c", 0.5, 0.5, 0]], "relaxed_in": "r²SCAN", "before_relaxation": {"source": "a calculated one from the Alexandria database", "space_group": "Immm", "cell": {"a": 3.244, "b": 4.54, "c": 9.636}, "sites": [["Hf", "2a", 0, 0, 0], ["Ta", "4j", 0.5, 0, 0.2618], ["Ru", "2c", 0.5, 0.5, 0]]}}, "notes_on_the_results": {"notes": ["No lower state came from starting with parallel spins."]}, "run_times": {"relaxation_and_ground_state": ["The learned potential PET-MAD, first guess at the structure, which DFT may not use (4 atoms): 16 s on 4 vCPUs (AMD EPYC).", "r²SCAN single point, 4 runs (4 atoms): from 7 s (480 k-points, light settings) to 25 s (480 k-points, spin-polarised, light settings) on 4 vCPUs (Intel Xeon), summing to 52 s.", "r²SCAN relaxation (4 atoms, 540 k-points, 6 steps): 15 s on 4 vCPUs (Intel Xeon).", "r²SCAN relaxation (4 atoms, 3,000 k-points, 6 steps): 25 s on 16 vCPUs (Intel Xeon).", "r²SCAN single point with band energies (4 atoms, 576 k-points, bands at 478 k-points): 17 s on 4 vCPUs (Intel Xeon).", "r²SCAN single point with density of states (4 atoms, 1,944 k-points): 35 s on 4 vCPUs (Intel Xeon).", "r²SCAN+SOC single point with density of states (4 atoms, 1,944 k-points): 34 s on 16 vCPUs (Intel Xeon).", "Together these used 25 vCPU-minutes."]}}